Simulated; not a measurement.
{"formula": "CaHf2N3", "space_group": "P6_3/mmc", "property": "electric field gradients and quadrupole couplings", "method": {"name": "r²SCAN", "program": "dft", "known_error": "In our tests on 74 crystals, 83 quadrupole couplings of various elements lay typically 10% from the measured ones, and within 25% four times in five, though small ones can be far off."}, "notes": ["The gradients are for atoms at rest. Vzz is the tensor's principal value of largest size. A coupling is the size of eQVzz/h, for the isotope's tabulated quadrupole moment Q (Stone, IAEA, INDC(NDS)-0833, 2021). A site's number counts its element's sites in the structure's order.", "Spin–orbit coupling is left out, which can move the gradients at and beside Hf. In our tests it moved some heavy elements' by next to nothing, and Bi's in Bi₂Se₃ by over half."], "caution": "Some of these results are doubtful; see the notes after them.", "values": {"sites": {"Ca": {"Vzz_1e21_V_per_m2": -3.66, "asymmetry": 0.0, "isotope": "43Ca", "quadrupole_coupling_size_MHz": 3.61, "highest_NQR_line_MHz": 0.774}, "Hf": {"Vzz_1e21_V_per_m2": 4.29, "asymmetry": 0.0, "isotope": "177Hf", "quadrupole_coupling_size_MHz": 350, "highest_NQR_line_MHz": 74.9}, "N1": {"Vzz_1e21_V_per_m2": -0.86, "asymmetry": 0.0, "Vzz_axis": "along c", "isotope": "14N", "quadrupole_coupling_size_MHz": 0.425, "highest_NQR_line_MHz": 0.319}, "N2": {"Vzz_1e21_V_per_m2": 0.22, "asymmetry": 0.0, "Vzz_axis": "along c", "isotope": "14N", "quadrupole_coupling_size_MHz": 0.107, "highest_NQR_line_MHz": 0.08}}}, "structure": {"cell": {"a": 3.238, "c": 16.481}, "sites": [["Ca", "2b", 0, 0, 0.25], ["Hf", "4f", "1/3", "2/3", 0.0812], ["N", "2a", 0, 0, 0], ["N", "4f", "1/3", "2/3", 0.6513]], "relaxed_in": "r²SCAN", "starting_structure": "a calculated one from the Alexandria database"}, "ground_state": {"method": "r²SCAN", "program": "dft", "energy_above_hull_meV_per_atom": 18, "magnetic_order": "none"}, "notes_on_the_results": {"notes": ["By Löwdin's projections, N1's p orbital along the axis of Vzz holds 1.44 electrons, and the two across it 1.42 each on average; N2's p orbital along the axis of Vzz holds 1.42 electrons, and the two across it 1.43 each on average. These counts move charge from anions to cations, so they compare only between sites with like neighbours, and to about 0.03 electron. In our tests an imbalance of under 0.2 electron followed the gradient poorly.", "At Ca and Hf, a coarser mesh of k-points may change the gradient by up to a quarter, or by 0.04 × 10²¹ V/m² where it is small.", "The remaining notes are on the crystal's structure and ground state.", "The crystal lies 18 meV per atom above another structure of this formula, one from our own calculations in space group P-3m1."]}, "run_times": {"this_property": ["r²SCAN single point with electric field gradients (12 atoms, 1,600 k-points): 10 s on 16 vCPUs (AMD EPYC).", "r²SCAN single point with electric field gradients (12 atoms, 675 k-points): 14 s on 4 vCPUs (AMD EPYC).", "r²SCAN single point (12 atoms, 675 k-points): 22 s on 4 vCPUs (AMD EPYC).", "Together these used 5.1 vCPU-minutes."]}}